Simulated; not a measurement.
{"molecule": "ReH2", "what": "How rhenium dihydride ionises, takes up an electron and breaks into ions, in the gas", "formula": "H2Re", "about": "Each species is calculated as one molecule in vacuum, in its lowest form found. Molecules are chosen to fill series, and some have never been made.", "series": ["The ions of MH2, in the gas", "The ions of ReX2, in the gas", "The ions of ReHₙ, in the gas", "Ions by the loss of H from MH2, in the gas", "Ions by the loss of X from ReX2, in the gas", "Ions by the loss of H from ReHₙ, in the gas"], "method": {"program": "PySCF 2.15.1, with density fitting. Our own code converges most of its orbitals, by direct minimisation, moves the atoms, and does some of its sums in a faster order.", "structures": "Relaxed in ωB97X-D3(BJ) and def2-TZVP (def2-SVP on C and H past 12 atoms), with core potentials beyond Kr, and with diffuse s and p functions for an anion. Differences of its forces gave the harmonic vibrations. Hirshfeld's charges and spins rest on spherical, spin-restricted Hartree–Fock atoms in their ground configurations, with fractional fillings.", "search": "A neutral's shapes, conformers and spins were searched with the learned potential OrbMol-v2, and then with DFT. Each ion was relaxed in its likely spins, first in def2-SVP, from the neutral's structure, from forms that the potential proposed and, with up to 8 atoms, from stretched and bent ones. It's the lowest form that any start reached, even if its bonds changed. Other isomers weren't searched for, and may lie lower.", "energies": "Differences of single points on those structures, with all electrons and scalar relativity (X2C), in x2c-TZVPPall with diffuse s, p and d functions (on H, x2c-TZVPall with a diffuse s). Each electronic state is the lowest found in ωB97X-D3(BJ), and the other methods start from it. Open shells are unrestricted, and so is a singlet where that was found to lower it. The main method is ωB97M-V, whose VV10 term is added after convergence, and B2GP-PLYP is a double hybrid. Each species has the spin that is lowest in ωB97M-V, unless all three other functionals put another lower. PBE0, and r²SCAN more so, tend to spread a hole or an extra electron too widely, which makes such ions too stable. An anion counts only if it holds its electron, in ωB97M-V and at its own structure, since the energy of one that doesn't depends on the basis.", "CCSD(T)": "On BHandHLYP's determinant of the same state, in x2c-QZVPPall with diffuse s to f functions (on H, x2c-TZVPPall with diffuse s and p). The empty orbitals are cut to the natural ones with fillings over about 10⁻⁴, and MP2 adds the rest. The valence is correlated, with the outer core of groups 1 to 12 and the filled d shell of groups 13 and 14. It isn't extrapolated to a complete basis.", "shared_terms": "Every method's value includes the same spin–orbit shift, from two-component X2C with Boettger's screening, in a split-valence basis, with 30% exact and 70% non-collinear Slater exchange, whose spin part is scaled where a transition metal's spin would otherwise change. In tests that scaling itself lowered a state by up to 0.14 eV (2% of an ionisation energy), and which states had it isn't recorded. The shift can also miss much of a degenerate level's lowering, which matters most in small radicals of heavy metals. Adiabatic values and thresholds are for 0 K, with the same unscaled zero-point energies. Vertical ones have none. An affinity is positive where the anion lies below the neutral."}, "checks_against_measurements": ["On 24 measured vertical ionisation energies of transition metals' compounds (d⁰ and d¹⁰ halides and oxides, metallocenes and two carbonyls), ωB97M-V is off by a mean of 0.22 eV (2.3%), which passes the limit of 5% that was set beforehand, as do its trends. It had no case like this one, so this counts as unchecked.", "On 23 measured adiabatic ionisation energies of transition metals' compounds (small oxides, carbonyls, Cp compounds and three monofluorides), ωB97M-V is off by a mean of 0.22 eV (2.9%), which passes the limit of 5% that was set beforehand, as do its trends. It had no case like this one, so this counts as unchecked.", "On 36 measured adiabatic electron affinities of transition metals' compounds (mostly oxides and carbonyls, with only two halides), ωB97M-V is off by a mean of 0.20 eV (9.8%), which passes the limit of 12% that was set beforehand, as do its trends. It had no case like this one, so this counts as unchecked.", "On 14 measured vertical detachment energies (two thirds of them of metal halides' closed-shell anions), ωB97M-V is off by a mean of 0.13 eV (2.7%), but that is too few to judge. It gave no value for 1 more. Its mean signed error is -2.0%, and its largest is 0.22 eV. Its differences between related molecules are 17% off, and 5 of the 5 that are clearly not zero have the right sign. The other methods' mean errors are PBE0-D3(BJ) 11.1% on 14, r²SCAN-D4 15.0% on 14, B2GP-PLYP-D3(BJ) 5.4% on 14, CCSD(T) 1.2% on 14.", "On 16 measured thresholds of dissociative ionisation (of halomethanes, three hydrides and three carbonyls), ωB97M-V is off by a mean of 0.25 eV (2.1%), which passes the limit of 3% that was set beforehand, as do its trends. It had no case like this one, so this counts as unchecked.", "Vertical affinities and the other thresholds have no check of their own."], "check_of_the_search": "120 of these molecules, of up to 25 atoms, were drawn at random and calculated again from other starts, with twice the search. Of 63 main-group ones, 59 kept their ionisation energies and adiabatic affinity within 0.05 eV (about 0.5% of an ionisation energy), and in 1 a value changed by over 0.2 eV or only one search found the ion. Of 57 with a transition metal, 54 kept their ionisation energies and adiabatic affinity within 0.05 eV (about 0.5% of an ionisation energy), and in none a value changed by over 0.2 eV or only one search found the ion.", "check_in_a_second_code": "Psi4 1.11 repeated ωB97M-V's single points for 56 small molecules drawn at random, from its own first guess and with no search for the electronic state. Of 99 adiabatic ionisation energies and affinities, 88 agree within 0.02 eV (about 0.2% of an ionisation energy, or 1% of an affinity), and 9 differ by over 0.1 eV. In 8 of those Psi4's total energies are the higher, as they would be if it stopped in a higher state. The median difference is 0.3 meV. ", "doubts": ["Some of these results are doubtful; see the notes after them."], "ionisation": {"vertical_ionisation_energy": {"eV": {"ωB97M-V": 8.97, "PBE0-D3(BJ)": 8.82, "r²SCAN-D4": 8.75, "B2GP-PLYP-D3(BJ)": 8.86, "CCSD(T)": 8.91}, "agreement": "They agree on its sign, and span 0.22 eV (2% of ωB97M-V's).", "of_which_eV": {"spin–orbit": 0.01}}, "adiabatic_ionisation_energy": {"eV": {"ωB97M-V": 7.57, "PBE0-D3(BJ)": 7.55, "r²SCAN-D4": 7.51, "B2GP-PLYP-D3(BJ)": 7.48, "CCSD(T)": 7.58}, "agreement": "They agree on its sign, and span 0.10 eV (1% of ωB97M-V's).", "of_which_eV": {"zero-point": 0.04, "spin–orbit": -0.02}}, "the_ion's_relaxation_from_the_neutral's_structure_in_ωB97M-V_eV": -1.42, "the_orbital_that_is_emptied_in_ωB97M-V": {"percent_on": {"H 1s": 62, "Re 5d": 32, "beyond the free atoms' filled and partly filled shells": 5}, "rms_radius_Å": 1.8, "without_that_electron_it_is_a": "quintet"}}, "attachment": {"vertical_electron_affinity": {"eV": {"ωB97M-V": 1.44, "PBE0-D3(BJ)": 1.18, "r²SCAN-D4": 1.13, "B2GP-PLYP-D3(BJ)": 1.33, "CCSD(T)": 1.31}, "agreement": "They agree on its sign, and span 0.31 eV (22% of ωB97M-V's).", "of_which_eV": {"spin–orbit": 0.04}}, "adiabatic_electron_affinity": {"eV": {"ωB97M-V": 1.55, "PBE0-D3(BJ)": 1.24, "r²SCAN-D4": 1.16, "B2GP-PLYP-D3(BJ)": 1.42, "CCSD(T)": 1.4}, "agreement": "They agree on its sign, and span 0.39 eV (25% of ωB97M-V's).", "of_which_eV": {"zero-point": 0.01, "spin–orbit": 0.03}}, "anion's_vertical_detachment_energy": {"eV": {"ωB97M-V": 1.6, "PBE0-D3(BJ)": 1.32, "r²SCAN-D4": 1.27, "B2GP-PLYP-D3(BJ)": 1.47, "CCSD(T)": 1.42}, "agreement": "They agree on its sign, and span 0.33 eV (21% of ωB97M-V's).", "of_which_eV": {"spin–orbit": 0.04}}, "the_ion's_relaxation_from_the_neutral's_structure_in_ωB97M-V_eV": -0.1, "the_extra_electron's_orbital_in_the_relaxed_anion_in_ωB97M-V": {"percent_on": {"Re 5d": 49, "Re 6s": 48}, "rms_radius_Å": 1.9, "without_that_electron_it_is_a": "sextet"}}, "breaking": {"a_threshold_is": "The least energy that an electron has to bring, for two parts at rest in their lowest forms. An ion can appear later than that, since no barrier or rate of breaking is calculated, and attachment happens only at the molecule's resonances, which aren't calculated either. A negative threshold means that the step gives out energy. To break a bond into neutrals or an ion pair, an electron usually has to excite the molecule first, which can take several eV more than the energy given. Only the breaks that are listed were calculated, and another, such as one within a ligand or the loss of H2 or HX, may need less.", "breaks": [{"parts": [{"species": "ReH", "name": "rhenium monohydride", "spins": {"ReH": "quintet", "ReH⁺": "sextet", "ReH⁻": "sextet"}, "in_ωB97M-V_eV": {"adiabatic ionisation energy": 7.61, "adiabatic electron affinity": 0.74}}, {"species": "H", "name": "hydrogen atom", "spins": {"H": "doublet", "H⁺": "singlet", "H⁻": "singlet"}, "in_ωB97M-V_eV": {"adiabatic ionisation energy": 13.45, "adiabatic electron affinity": 0.76}}], "thresholds": [{"bond dissociation energy at 0 K": "ReH2 → ReH + H", "eV": {"ωB97M-V": 2.48, "PBE0-D3(BJ)": 2.7, "r²SCAN-D4": 2.85, "B2GP-PLYP-D3(BJ)": 2.46, "CCSD(T)": 2.6}, "agreement": "They agree on its sign, and span 0.39 eV (16% of ωB97M-V's).", "of_which_eV": {"zero-point": -0.12, "spin–orbit": -0.04}}, {"dissociative ionisation": "e⁻ + ReH2 → ReH⁺ + H + 2 e⁻", "eV": {"ωB97M-V": 10.09, "PBE0-D3(BJ)": 9.97, "r²SCAN-D4": 10.05, "B2GP-PLYP-D3(BJ)": 9.91, "CCSD(T)": 9.98}, "agreement": "They agree on its sign, and span 0.18 eV (2% of ωB97M-V's).", "of_which_eV": {"zero-point": -0.12, "spin–orbit": 0.02}, "dissociation_energy_of_ReH2⁺_into_these_in_ωB97M-V_eV": 2.52}, {"dissociative ionisation": "e⁻ + ReH2 → ReH + H⁺ + 2 e⁻", "eV": {"ωB97M-V": 15.94, "PBE0-D3(BJ)": 16.34, "r²SCAN-D4": 16.45, "B2GP-PLYP-D3(BJ)": 16.03, "CCSD(T)": 16.2}, "agreement": "They agree on its sign, and span 0.51 eV (3% of ωB97M-V's).", "of_which_eV": {"zero-point": -0.12, "spin–orbit": -0.04}, "dissociation_energy_of_ReH2⁺_into_these_in_ωB97M-V_eV": 8.37}, {"dissociative attachment": "e⁻ + ReH2 → ReH⁻ + H", "eV": {"ωB97M-V": 1.74, "PBE0-D3(BJ)": 1.91, "r²SCAN-D4": 2.0, "B2GP-PLYP-D3(BJ)": 1.77, "CCSD(T)": 1.76}, "agreement": "They agree on its sign, and span 0.26 eV (15% of ωB97M-V's).", "of_which_eV": {"zero-point": -0.16, "spin–orbit": -0.02}, "dissociation_energy_of_ReH2⁻_into_these_in_ωB97M-V_eV": 3.29}, {"dissociative attachment": "e⁻ + ReH2 → ReH + H⁻", "eV": {"ωB97M-V": 1.72, "PBE0-D3(BJ)": 2.12, "r²SCAN-D4": 2.17, "B2GP-PLYP-D3(BJ)": 1.95, "CCSD(T)": 1.88}, "agreement": "They agree on its sign, and span 0.45 eV (26% of ωB97M-V's).", "of_which_eV": {"zero-point": -0.12, "spin–orbit": -0.04}, "dissociation_energy_of_ReH2⁻_into_these_in_ωB97M-V_eV": 3.27}, {"ion pair": "e⁻ + ReH2 → ReH⁺ + H⁻ + e⁻", "eV": {"ωB97M-V": 9.33, "PBE0-D3(BJ)": 9.39, "r²SCAN-D4": 9.37, "B2GP-PLYP-D3(BJ)": 9.41, "CCSD(T)": 9.26}, "agreement": "They agree on its sign, and span 0.15 eV (2% of ωB97M-V's).", "of_which_eV": {"zero-point": -0.12, "spin–orbit": 0.02}}]}], "notes": ["In ωB97M-V the lowest dissociative ionisation here is e⁻ + ReH2 → ReH⁺ + H + 2 e⁻, at 10.09 eV. It's the lowest in the other methods too.", "In ωB97M-V the lowest dissociative attachment here is e⁻ + ReH2 → ReH + H⁻, at 1.72 eV. Another is lower in PBE0-D3(BJ), r²SCAN-D4, B2GP-PLYP-D3(BJ) and CCSD(T)."]}, "structures": [{"species": "ReH2", "spin": "sextet", "⟨S²⟩_in_ωB97M-V": 8.76, "spins_relaxed": ["doublet", "quartet", "sextet"], "electronic_energies_of_other_low_spins_over_this_one_eV": {"quartet": {"ωB97M-V": 0.06, "PBE0-D3(BJ)": 0.25, "r²SCAN-D4": 0.26, "B2GP-PLYP-D3(BJ)": 0.09}}, "starts_relaxed": {"by the learned potential": 30, "by DFT": 15}, "in_ωB97X-D3(BJ)": {"parts": [{"part": "Re", "count": 1, "Hirshfeld_charge_e": 0.33, "Hirshfeld_spin": 4.86}, {"part": "H", "count": 2, "distances_Å": {"Re–H": 1.759}, "Hirshfeld_charge_e": -0.17, "Hirshfeld_spin": 0.07}], "angles_degrees": {"H–Re–H": [152]}, "zero_point_energy_eV": 0.254, "harmonic_wavenumbers_cm⁻¹": "513 1690 1887", "atoms_Å": "Re 0.000 0.000 0.000; H -0.765 0.635 1.451; H 0.813 -1.272 -0.902"}}, {"species": "ReH2⁺", "spin": "quintet", "⟨S²⟩_in_ωB97M-V": 6.02, "spins_relaxed": ["singlet", "triplet", "quintet", "septet"], "electronic_energies_of_other_low_spins_over_this_one_eV": {"septet": {"ωB97M-V": 0.4, "PBE0-D3(BJ)": 0.37, "r²SCAN-D4": 0.43, "B2GP-PLYP-D3(BJ)": 0.33}}, "starts_relaxed": {"by the learned potential": 44, "by DFT": 16}, "in_ωB97X-D3(BJ)": {"parts": [{"part": "Re", "count": 1, "Hirshfeld_charge_e": 0.95, "Hirshfeld_spin": 3.98}, {"part": "H", "count": 2, "distances_Å": {"Re–H": 1.634}, "Hirshfeld_charge_e": 0.03, "Hirshfeld_spin": 0.01}], "angles_degrees": {"H–Re–H": [94]}, "zero_point_energy_eV": 0.296, "harmonic_wavenumbers_cm⁻¹": "395 2176 2199", "atoms_Å": "Re 0.000 0.000 0.000; H -0.513 -0.176 1.541; H 0.588 -1.521 -0.098"}}, {"species": "ReH2⁻", "spin": "quintet", "⟨S²⟩_in_ωB97M-V": 6.03, "spins_relaxed": ["singlet", "triplet", "quintet", "septet"], "starts_relaxed": {"by the learned potential": 58, "by DFT": 13}, "in_ωB97X-D3(BJ)": {"parts": [{"part": "Re", "count": 1, "Hirshfeld_charge_e": -0.49, "Hirshfeld_spin": 3.93}, {"part": "H", "count": 2, "distances_Å": {"Re–H": 1.794}, "Hirshfeld_charge_e": -0.26, "Hirshfeld_spin": 0.04}], "angles_degrees": {"H–Re–H": [180]}, "zero_point_energy_eV": 0.241, "harmonic_wavenumbers_cm⁻¹": "342 342 1450 1760", "atoms_Å": "Re 0.000 0.000 0.000; H -0.833 1.061 1.182; H 0.833 -1.061 -1.182"}}], "notes_on_the_results": {"doubts": ["The quartet of ReH2 lies too close to its sextet to be sure of its spin.", "In the reference determinant of B2GP-PLYP-D3(BJ), ReH2⁺ at the neutral's structure is a mixture of spins (⟨S²⟩ is 6.60, against 6.00 for a pure quintet), which makes B2GP-PLYP-D3(BJ) less sure."]}, "run_times": ["search over shapes, conformers and spins, with the learned potential OrbMol-v2, 2 runs (2 to 3 atoms): 14 s each on 4 vCPUs (AMD EPYC).", "ωB97X-D3(BJ) relaxations of a neutral species, with its vibrations, and its single points in four functionals and with spin–orbit coupling, and its ions at that structure, its Hartree–Fock orbitals and its dipole in small fields, in PySCF, 3 runs (1 to 3 atoms): 6 to 281 s each on 4 vCPUs (AMD EPYC).", "CCSD(T) in a quadruple-zeta basis, in PySCF, 9 runs (1 to 3 atoms): 4 to 101 s each on 4 vCPUs (AMD EPYC).", "search over the ions' shapes, conformers and spins, with the learned potential OrbMol-v2 (3 atoms): 24 s on 4 vCPUs (AMD EPYC).", "ωB97X-D3(BJ) relaxations of a cation, with its vibrations, and its single points in four functionals and with spin–orbit coupling, in PySCF, 3 runs (1 to 3 atoms): 4 to 160 s each on 4 vCPUs (AMD EPYC).", "ωB97X-D3(BJ) relaxations of an anion, with its vibrations, and its single points in four functionals and with spin–orbit coupling, in PySCF, 3 runs (1 to 3 atoms): 4 to 164 s each on 4 vCPUs (AMD EPYC)."]}